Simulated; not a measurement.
{"series": "dissociative adsorption, as the reaction changes (crystal: Ge; face: (001)-2×1; cover of the other sites: none; at whichever two nearby dimer atoms give the lowest path (bare Ge and bare Ge))", "what_changes": "the reaction", "about": "These values are gathered from the members' own records, and the series may have further members that aren't given here. A pair of members is compared in the methods that have both. The methods disagree on it if two put it in opposite orders, each by more than any stated margin, and it's otherwise too close to tell if one is within that margin. Signs are counted likewise. A percentage is null where the mean size is within the margin. Agreement between methods doesn't show that they're right.", "quantities": [{"quantity": "the barrier from the lowest earlier minimum on the surface to the saddle, in eV"}, {"quantity": "the largest rise on the whole way from the reactants to the products, any desorption included, in eV"}, {"quantity": "the saddle's energy from the gas, in eV"}, {"quantity": "the reaction energy, in eV", "methods_and_checks": ["Plane-wave PAW DFT on slabs in the DFT code, with no zero-point terms. A learned potential proposed the structures, r²SCAN+rVV10 converged them, and any other method is a single point on those. This sort of step missed our check against measurements. Against 3 measured activation energies of hydrides' and HCl's sticking on Si(001) and Ge(001), with zero-point terms added and the lowest of our mechanisms for each, r²SCAN+rVV10 was off by 0.33 eV on average (98% of their mean size), and too low in each. On the same structures the error was 0.26 eV (77%) in HSE06-D3(BJ), 0.21 eV (62%) in rev-vdW-DF2, 0.19 eV (57%) in RPBE. An apparent activation energy of sticking is only a rough measure of the saddle's energy from the gas. RPBE has no dispersion term, so can put a state that dispersion binds, as it does a large adsorbed molecule, far too high. The methods' agreement is therefore also counted without it."], "members": [{"member": "Al(CH₃)₃(g) → Al(CH₃)₂* + CH₃*", "r²SCAN+rVV10": -1.94, "HSE06-D3(BJ)": -2.06, "rev-vdW-DF2": -1.54, "RPBE": -0.76}, {"member": "AlCl₃(g) → AlCl₂* + Cl*", "note": "Its own record lists a doubt. In its lowest product a fragment is also bonded to a further atom of the surface, and other members may have missed such a form.", "r²SCAN+rVV10": -1.42, "HSE06-D3(BJ)": -1.58, "rev-vdW-DF2": -1.11, "RPBE": -0.46}, {"member": "AsCl₃(g) → AsCl₂* + Cl*", "r²SCAN+rVV10": -2.51, "HSE06-D3(BJ)": -2.7, "rev-vdW-DF2": -2.15, "RPBE": -1.3}, {"member": "B(CH₃)₃(g) → B(CH₃)₂* + CH₃*", "r²SCAN+rVV10": -1.24, "HSE06-D3(BJ)": -1.27, "rev-vdW-DF2": -0.85, "RPBE": -0.29}, {"member": "BCl₃(g) → BCl₂* + Cl*", "r²SCAN+rVV10": -1.3, "HSE06-D3(BJ)": -1.37, "rev-vdW-DF2": -1.01, "RPBE": -0.44}, {"member": "B₂H₆(g) → BH₃* + BH₃*", "note": "Its own record lists a doubt. Its barrier is out of a deeper well, in which a bond has already changed. In its lowest product a fragment is also bonded to a further atom of the surface, and other members may have missed such a form.", "r²SCAN+rVV10": -0.44, "HSE06-D3(BJ)": -0.41, "rev-vdW-DF2": -0.14, "RPBE": 0.25}, {"member": "Ga(CH₃)₃(g) → Ga(CH₃)₂* + CH₃*", "r²SCAN+rVV10": -2.11, "HSE06-D3(BJ)": -2.22, "rev-vdW-DF2": -1.71, "RPBE": -0.95}, {"member": "Ga(C₂H₅)₃(g) → Ga(C₂H₅)₂* + C₂H₅*", "note": "In RPBE another of its products lies lower. In its lowest product a fragment is also bonded to a further atom of the surface, and other members may have missed such a form.", "r²SCAN+rVV10": -2.5, "HSE06-D3(BJ)": -2.55, "rev-vdW-DF2": -2.05, "RPBE": -0.82}, {"member": "GaCl₃(g) → GaCl₂* + Cl*", "note": "Its own record lists a doubt.", "r²SCAN+rVV10": -2.07, "HSE06-D3(BJ)": -2.21, "rev-vdW-DF2": -1.86, "RPBE": -1.13}, {"member": "GeCl₄(g) → GeCl₃* + Cl*", "note": "Its own record lists a doubt.", "r²SCAN+rVV10": -2.46, "HSE06-D3(BJ)": -2.67, "rev-vdW-DF2": -2.24, "RPBE": -1.39}, {"member": "GeH₃Cl(g) → GeH₃* + Cl*", "r²SCAN+rVV10": -1.9, "HSE06-D3(BJ)": -1.99, "rev-vdW-DF2": -1.58, "RPBE": -1.11}, {"member": "GeH₃SiH₃(g) → GeH₃* + SiH₃*", "r²SCAN+rVV10": -1.96, "HSE06-D3(BJ)": -2.13, "rev-vdW-DF2": -1.61, "RPBE": -1.04}, {"member": "Ge₂H₆(g) → GeH₃* + GeH₃*", "r²SCAN+rVV10": -1.97, "HSE06-D3(BJ)": -2.14, "rev-vdW-DF2": -1.61, "RPBE": -1.05}, {"member": "In(CH₃)₃(g) → In(CH₃)₂* + CH₃*", "note": "In HSE06-D3(BJ) another of its products lies lower. In its lowest product a fragment is also bonded to a further atom of the surface, and other members may have missed such a form.", "r²SCAN+rVV10": -2.51, "HSE06-D3(BJ)": -2.52, "rev-vdW-DF2": -2.05, "RPBE": -1.26}, {"member": "InCl₃(g) → InCl₂* + Cl*", "note": "Other bonds changed too, so its value isn't this step's."}, {"member": "P(SiH₃)₃(g) → P(SiH₃)₂* + SiH₃*", "r²SCAN+rVV10": -2.17, "HSE06-D3(BJ)": -2.52, "rev-vdW-DF2": -1.82, "RPBE": -0.68}, {"member": "PCl₃(g) → PCl₂* + Cl*", "note": "In RPBE another of its products lies lower.", "r²SCAN+rVV10": -2.07, "HSE06-D3(BJ)": -2.18, "rev-vdW-DF2": -1.76, "RPBE": -0.88}, {"member": "PH₂C(CH₃)₃(g) → PH₂* + C(CH₃)₃*", "r²SCAN+rVV10": -2.05, "HSE06-D3(BJ)": -2.18, "rev-vdW-DF2": -1.65, "RPBE": -0.78}, {"member": "Sb(CH₃)₃(g) → Sb(CH₃)₂* + CH₃*", "r²SCAN+rVV10": -2.33, "HSE06-D3(BJ)": -2.51, "rev-vdW-DF2": -1.91, "RPBE": -1.08}, {"member": "SbCl₃(g) → SbCl₂* + Cl*", "note": "Its own record lists a doubt.", "r²SCAN+rVV10": -2.37, "HSE06-D3(BJ)": -2.61, "rev-vdW-DF2": -2.05, "RPBE": -1.13}, {"member": "Si(SiH₃)₄(g) → Si(SiH₃)₃* + SiH₃*", "r²SCAN+rVV10": -2.4, "HSE06-D3(BJ)": -2.79, "rev-vdW-DF2": -2.03, "RPBE": -0.77}, {"member": "SiCl₄(g) → SiCl₃* + Cl*", "note": "Its own record lists a doubt.", "r²SCAN+rVV10": -1.74, "HSE06-D3(BJ)": -1.99, "rev-vdW-DF2": -1.49, "RPBE": -0.74}, {"member": "SiF₄(g) → SiF₃* + F*", "r²SCAN+rVV10": -0.48, "HSE06-D3(BJ)": -0.54, "rev-vdW-DF2": -0.28, "RPBE": 0.02}, {"member": "SiHCl₃(g) → SiHCl₂* + Cl*", "r²SCAN+rVV10": -1.63, "HSE06-D3(BJ)": -1.84, "rev-vdW-DF2": -1.36, "RPBE": -0.65}, {"member": "SiH₂Br₂(g) → SiH₂Br* + Br*", "r²SCAN+rVV10": -1.65, "HSE06-D3(BJ)": -1.84, "rev-vdW-DF2": -1.4, "RPBE": -0.62}, {"member": "SiH₂Cl₂(g) → SiH₂Cl* + Cl*", "r²SCAN+rVV10": -1.53, "HSE06-D3(BJ)": -1.7, "rev-vdW-DF2": -1.24, "RPBE": -0.64}, {"member": "SiH₂I₂(g) → SiH₂I* + I*", "r²SCAN+rVV10": -2.33, "HSE06-D3(BJ)": -2.61, "rev-vdW-DF2": -2.0, "RPBE": -1.15}, {"member": "SiH₃CH₃(g) → SiH₃* + CH₃*", "note": "Its own record lists a doubt.", "r²SCAN+rVV10": -1.45, "HSE06-D3(BJ)": -1.55, "rev-vdW-DF2": -1.09, "RPBE": -0.63}, {"member": "SiH₃Cl(g) → SiH₃* + Cl*", "r²SCAN+rVV10": -1.49, "HSE06-D3(BJ)": -1.6, "rev-vdW-DF2": -1.2, "RPBE": -0.77}, {"member": "Si₂Cl₆(g) → SiCl₃* + SiCl₃*", "r²SCAN+rVV10": -2.4, "HSE06-D3(BJ)": -2.75, "rev-vdW-DF2": -2.03, "RPBE": -0.78}, {"member": "Si₂Cl₆(g) → Si₂Cl₅* + Cl*", "r²SCAN+rVV10": -1.96, "HSE06-D3(BJ)": -2.29, "rev-vdW-DF2": -1.69, "RPBE": -0.6}, {"member": "Si₂H₆(g) → SiH₃* + SiH₃*", "note": "Its own record lists a doubt.", "r²SCAN+rVV10": -1.96, "HSE06-D3(BJ)": -2.12, "rev-vdW-DF2": -1.6, "RPBE": -1.04}, {"member": "Si₃H₈(g) → Si₂H₅* + SiH₃*", "note": "Its own record lists a doubt.", "r²SCAN+rVV10": -2.15, "HSE06-D3(BJ)": -2.38, "rev-vdW-DF2": -1.77, "RPBE": -0.94}, {"member": "Si₄H₁₀(g) → Si₂H₅* + Si₂H₅*", "note": "Its own record lists a doubt.", "r²SCAN+rVV10": -2.04, "HSE06-D3(BJ)": -2.32, "rev-vdW-DF2": -1.67, "RPBE": -0.51}, {"member": "SnCl₄(g) → SnCl₃* + Cl*", "r²SCAN+rVV10": -2.57, "HSE06-D3(BJ)": -2.75, "rev-vdW-DF2": -2.43, "RPBE": -1.47}], "agreement": {"margin": 0.03, "all methods but RPBE": {"on_each_member's_sign": {"agree": 34, "disagree": 0}, "on_each_pair's_order": {"agree": 494, "disagree": 28, "too_close_to_tell": 39}}, "all methods": {"on_each_member's_sign": {"agree": 32, "disagree": 1, "too_close_to_tell": 1}, "on_each_pair's_order": {"agree": 393, "disagree": 115, "too_close_to_tell": 53}}, "HSE06-D3(BJ) against r²SCAN+rVV10": {"on_each_member's_sign": {"agree": 34, "disagree": 0}, "on_each_pair's_order": {"agree": 504, "disagree": 20, "too_close_to_tell": 37}, "mean_difference": -0.17, "mean_absolute_difference_as_percent_of_the_mean_size": 9.0, "mean_absolute_difference_in_changes_between_members_as_percent_of_their_mean_size": 20.1}, "rev-vdW-DF2 against r²SCAN+rVV10": {"on_each_member's_sign": {"agree": 34, "disagree": 0}, "on_each_pair's_order": {"agree": 512, "disagree": 9, "too_close_to_tell": 40}, "mean_difference": 0.327, "mean_absolute_difference_as_percent_of_the_mean_size": 17.1, "mean_absolute_difference_in_changes_between_members_as_percent_of_their_mean_size": 14.6}, "RPBE against r²SCAN+rVV10": {"on_each_member's_sign": {"agree": 32, "disagree": 1, "too_close_to_tell": 1}, "on_each_pair's_order": {"agree": 418, "disagree": 88, "too_close_to_tell": 55}, "mean_difference": 1.1, "mean_absolute_difference_as_percent_of_the_mean_size": 57.6, "mean_absolute_difference_in_changes_between_members_as_percent_of_their_mean_size": 55.9}}}, {"quantity": "the adsorption energy, in eV"}]}